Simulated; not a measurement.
{"formula": "Hf4In5Al", "space_group": "P4/m", "property": "orbital make-up of the electronic states", "method": {"name": "r²SCAN, with Löwdin's projections of the states", "program": "our DFT code", "known_error": "In our tests on 61 crystals, our DFT code and VASP agreed within 0.05 eV on a centre and 1 point on a share nine times in ten, but another choice of orbitals often changes a share by 10 to 60% of itself, and typically moves a centre by 0.1 eV, or by 0.3 for an early metal's d and 0.7 for a metal's p."}, "notes": ["Our DFT code projects the states on free atoms' orbitals, made orthogonal by Löwdin's method, and our own script averages over energy, so counts and shares are approximate.", "A shell's centre is the mean energy of the middle 80% of its filled states, over all its element's atoms, and its marks are the means around their 10% and 90% points. Its count includes its share of the bonds, so a formally empty shell has one too.", "Energies are from the Fermi level, and states are counted down to −17 eV. A shell may have gaps between its marks, so its centre is a mean and needn't be a level. Weight in a distant band can pull a mark far out, and the centre too.", "Densities of states are of both spins, and are converged to about 5%, except beside narrow peaks and in dips. Those at the Fermi level are averaged over about 0.1 eV, so beside a steep edge they take in its tail.", "The rest of the states lies in shells that aren't named, such as most elements' outer s, or in no orbital, as between the atoms. Most metals' empty p shells aren't projected on, so their neighbours' counts and shares take in part of that weight.", "These states are calculated without spin–orbit coupling, which would split Hf 5d and In 5p."], "values": {"filled_shells": {"Hf 5d": {"electrons_per_atom": 3.2, "centre_eV": -1.9, "lower_mark_eV": -5.4, "upper_mark_eV": -0.4}, "In 5s": {"electrons_per_atom": 1.0, "centre_eV": -6.31, "lower_mark_eV": -9.1, "upper_mark_eV": -2.8}, "In 5p": {"electrons_per_atom": 2.2, "centre_eV": -3.39, "lower_mark_eV": -7.5, "upper_mark_eV": -1.0}, "Al 3p": {"electrons_per_atom": 2.0, "centre_eV": -3.53, "lower_mark_eV": -7.9, "upper_mark_eV": -0.8}}, "states_at_the_fermi_level_per_eV_per_atom": 0.47, "mean_states_per_eV_per_atom_in_ranges_from_the_fermi_level": {"−1.5 to 0 eV": 0.6, "−0.3 to 0 eV": 0.46, "0 to 0.3 eV": 0.39, "0 to 1.5 eV": 0.43}, "shares_at_the_fermi_level_percent": {"Hf 5d": 70, "In 5p": 16, "Al 3p": 4, "In 5s": 3, "the rest": 7}, "states_at_the_fermi_level_per_eV_per_atom_of_its_element": {"Hf 5d": 0.81, "In 5s": 0.024, "In 5p": 0.15, "Al 3p": 0.19}}, "structure": {"cell": {"a": 6.83, "c": 4.493}, "sites": [["Hf", "4j", 0.1259, 0.3049, 0], ["In", "1b", 0, 0, 0.5], ["In", "4k", 0.1925, 0.6009, 0.5], ["Al", "1c", 0.5, 0.5, 0]], "relaxed_in": "r²SCAN", "starting_structure": "a calculated one, made by putting other elements into a structure from the Materials Project or the Crystallography Open Database and relaxing it with the learned potential PET-OMat"}, "ground_state": {"method": "r²SCAN", "program": "our DFT code", "energy_above_hull_meV_per_atom": 30, "magnetic_order": "none"}, "notes_on_the_results": {"notes": ["Within 1.5 eV of the Fermi level the density of states, per eV and atom and averaged over about 0.1 eV, is highest (0.79) at −0.85 eV. It stays above half of that from −2.78 to +0.13 eV, which reaches beyond those 1.5 eV. Within 1.5 eV of the Fermi level it is lowest (0.32) at +0.35 eV."]}, "run_times": {"this_property": ["Our DFT code, r²SCAN single point with density of states (10 atoms, 200 k-points, 1,500-point k-mesh for the density of states): 20 s on 16 vCPUs (AMD EPYC)."]}}